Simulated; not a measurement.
{"formula": "LiCu2PdCl6", "space_group": "P1", "property": "refractive index and optical absorption", "method": {"name": "r²SCAN by independent particles, moved to HSE06's gap, without excitons, local fields, phonons or spin–orbit coupling", "program": "dft", "known_error": "We have no test on magnets, and in our tests on 54 other crystals with direct gaps over 1.2 eV, it missed the refractive index measured below the gap by 3% on average."}, "notes": ["The onsets share the error of HSE06's gap. In our tests on 44 magnetic insulators of 3d metals, HSE06 missed the measured gap, mostly an edge of absorption, by 0.7 eV on average, and was usually too wide.", "Coordinates of k are in the reciprocal axes of the conventional cell.", "The remaining notes are on the crystal's structure and ground state.", "r²SCAN binds monovalent Cu in halides too weakly against divalent Cu and the metal, by 0.3 to 0.5 eV for each Cu atom in our tests against measurement. So it makes the real CuCl, CuBr and CuI unstable, and halides with less Cu too stable.", "r²SCAN can choose the wrong magnetic order, or give one to a crystal that really has none."], "caution": "Some of these results are doubtful; see the notes after them.", "values": {"refractive_index_at_long_wavelengths": 2.91, "electronic_permittivity": 8.85, "refractive_index_at_589_nm": 2.34, "refractive_index_at_589_nm_by_polarisation": {"at 44° from c": 1.53, "at 30° from b": 2.6, "at 19° from a": 2.84}, "birefringence_at_long_wavelengths": 1.461, "birefringence_at_589_nm": 1.306, "abbe_number": null, "onset_of_direct_absorption_at_1_per_μm_eV": 0.75, "onset_above_band_gap_eV": 0.0, "onset_of_direct_absorption_at_10_per_μm_eV": 0.79, "direct_absorption_at_589_nm_per_μm": 22, "efficiency_of_an_ideal_solar_cell_0.5_μm_thick_by_direct_absorption_percent": 24.9}, "structure": {"cell": {"a": 6.322, "b": 6.459, "c": 6.334, "alpha": 87.75, "beta": 64.45, "gamma": 68.1}, "sites": [["Li", "1a", 0, 0, 0], ["Cu", "1a", 0.4506, 0.387, 0.8338], ["Cu", "1a", 0.4626, 0.8576, 0.2763], ["Pd", "1a", 0.9872, 0.5394, 0.5514], ["Cl", "1a", 0.1488, 0.3022, 0.7875], ["Cl", "1a", 0.1764, 0.7712, 0.5977], ["Cl", "1a", 0.4114, 0.7243, -0.0148], ["Cl", "1a", 0.5411, 0.1565, 0.1027], ["Cl", "1a", 0.8157, 0.3021, 0.4914], ["Cl", "1a", 0.8023, 0.7945, 0.3516]], "relaxed_in": "r²SCAN", "starting_structure": "a calculated one from the Alexandria database"}, "ground_state": {"method": "r²SCAN", "program": "dft", "energy_above_hull_meV_per_atom": 53, "magnetic_order": "ferromagnetic", "kind_of_order_is_decided_in_this_method": false}, "notes_on_the_results": {"notes": ["Every transition is moved up by 0.55 eV, which makes the least direct gap 0.75 eV, as in HSE06. That is also its band gap.", "The transition across r²SCAN's least direct gap, at the zone-boundary point k = (0.5, 0.5, 0.5), is weak: its Kane energy 2|p|²/m is 0.06 eV, as a mean over polarisations. No transition at that point up to 3.0 eV higher has a mean Kane energy of 1 eV. But absorption is strong just above that gap, so the transition across the least direct gap doesn't describe the edge.", "The polarisations' onsets lie close together: their spread, from where one reaches 1 per μm to where all do, is 0.02 eV.", "Up to 8 eV, the mean ε₂, smoothed by 0.1 eV, has peaks of 13 at 0.9 eV, 4.6 at 2.1 eV, 1.9 at 5.0 eV and 2.0 at 6.1 eV.", "Light of 589 nm lies above the direct gap, so the index there is the real part of a complex one, which we haven't tested and which can change fast with the wavelength. The mean index doesn't rise from 656 nm to 486, where it is 2.27 and 1.51, so it has no Abbe number.", "The mean indices, the absorption, its onsets and the efficiency are from n and k averaged over the three principal polarisations, whose permittivities are the eigenvalues of the complex tensor. The electronic permittivity is the mean of those eigenvalues in the static limit, and so needn't be the mean index squared. At 589 nm the three polarisations have indices of 1.57, 2.39 and 3.06, and coefficients 4πk/λ of 5.2, 17 and 44 per μm. The principal polarisations aren't all linear here, so their indices differ from those of linear ones, which give the birefringence. Where the polarisations differ much, a real film or powder can be far from their mean, depending on its grains' size and orientation.", "Sunlight (AM1.5G) offers 57.7 mA/cm² above the band gap of 0.75 eV, of which a film 500 nm thick on a mirror, with no reflection at its front, absorbs 57.6. With only the radiative loss of a perfect absorber with that gap, a film's efficiency would be 24.9%. That is as uncertain as the absorption near the edge.", "The shift exceeds the gap that it corrects, so the strength of the absorption near the edge is uncertain. Where that absorption is strong, the index is uncertain too, even at long wavelengths. In a magnet one shift for all transitions is crude, and those within an ion's own shell, which colour many such crystals, are missing.", "The remaining notes are on the crystal's structure and ground state.", "The crystal's relaxation moved far from the starting structure.", "The magnetic order is undecided, since the lowest states are too close to rank with confidence.", "Without a U, the gap in r²SCAN of a compound with moments on an open d shell can be several times too narrow."]}, "run_times": {"this_property": ["HSE06 single point with band energies, 3 runs (10 atoms, 36 k-points, spin-polarised): from 37 s (bands at 9 k-points) to 68 s (bands at 7 k-points) on 16 vCPUs (Intel Xeon), summing to 2.4 min.", "PBEsol+U single point, 2 runs (10 atoms, 12 k-points, spin-polarised): 4 s each on 4 vCPUs (AMD EPYC).", "PBEsol+U search for the lowest filling of the orbitals (10 atoms, 12 k-points, spin-polarised, light settings): 5 s on 4 vCPUs (AMD EPYC).", "r²SCAN single point with independent-particle optics (10 atoms, 210 k-points, 105-point k-mesh for the optics, 97 bands, k·p interpolation between the k-points, spin-polarised): 99 s on 16 vCPUs (Intel Xeon).", "r²SCAN single point with independent-particle optics (10 atoms, 210 k-points, 1 k-point for the optics, 18 empty bands, spin-polarised): 2.2 min on 16 vCPUs (Intel Xeon).", "Together these used 1.7 vCPU-hours."]}}